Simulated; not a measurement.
{"formula": "InGa7N8", "space_group": "Cm", "property": "point defect", "of": {"defect": "Mg on Ga's site", "site": ["Ga", "2a", 0.0865, 0, 0.6668]}, "method": {"name": "r²SCAN supercell at one k-point, searched from several starting structures in PBEsol, relaxed in VASP, given its energies by single points in our DFT code, corrected for its size, and set against HSE06's band edges", "program": "VASP 6.6.1 for the supercells' structures, with our DFT code for their energies, our DFT code for the band edges and the permittivity, and pydefect 0.10.1 for the correction", "known_error": "Twenty-four acceptors' levels were 0.26 eV from measured ones on average, and mostly too deep, and localised holes were up to 0.8 eV too deep; formation energies were 0.5 eV off for Schottky and Frenkel pairs, nearly all in halides, and a like calculation of neutral oxygen vacancies was 0.8 eV off. All those tests but the oxygen vacancies' had VASP's energies for the supercells, and not our DFT code's. The cells weren't relaxed again in our DFT code, which would usually change the energies only slightly."}, "notes": ["Charges from +1 to −1 were calculated, in a supercell of 64 atoms whose images lie 10.0 Å apart. There, at one mean-value k-point, away from Γ, VASP relaxed eight defect structures with PBEsol, and then, with r²SCAN, the best at each charge that the defect held. A relaxation stops, often at its first step in the second functional, once it is predicted to gain under 4 meV more in the first or 8 meV in the second, and that gain is counted. One that runs out of steps may have up to 50 meV left. The size correction (after Kumagai and Oba) uses a static permittivity of 10.0 to 11.0 by axis. Of three sites it is on the one that is lowest at a charge of −1, by 0.06 and 0.16 eV in PBEsol. Its other charges were started only there, and on another site its levels may differ. Of the five sites that Ga has, only three were calculated.", "The remaining notes are on the crystal's structure and ground state.", "The gap in r²SCAN is typically 20 to 30% too narrow, by our tests."], "caution": "Some of these results are doubtful; see the notes after them.", "values": {"host_band_gap_eV": 2.69, "stable_charges": [0, -1], "further_charges_may_be_stable": true, "transition_levels": [{"charges": "0/-1", "above_valence_band_eV": 0.21, "below_conduction_band_eV": 2.48}], "formation_energy_with_fermi_level_at_valence_band_top_eV": {"0": 1.75, "-1": 1.96}, "formation_energy_with_fermi_level_in_mid_gap_eV": 0.61, "growth_for_these_energies": {"chemical_potentials_from_elements_at_0_K_eV": {"Mg": -1.4, "Ga": -1.11}, "in_equilibrium_with": ["the phases into which the crystal would decompose, in its place", "elemental In", "solid GaN from the Materials Project", "solid Mg₃N₂ from the Materials Project"]}, "unpaired_electrons": {"0": 1, "-1": 0}}, "structure": {"cell": {"a": 10.509, "b": 6.455, "c": 7.669, "beta": 133.15}, "sites": [["In", "2a", 0, 0, 0], ["Ga", "2a", 0.0865, 0, 0.6668], ["Ga", "2a", 0.501, 0, 0.0054], ["Ga", "2a", 0.578, 0, 0.6665], ["Ga", "4b", 0.2498, 0.2524, 0.5026], ["Ga", "4b", 0.3363, 0.2496, 0.1729], ["N", "2a", 0.2018, 0, 0.0009], ["N", "2a", 0.2747, 0, 0.6686], ["N", "2a", 0.69, 0, 0.0039], ["N", "2a", 0.7544, 0, 0.6489], ["N", "4b", 0.0246, 0.2636, 0.1807], ["N", "4b", 0.4376, 0.2522, 0.5038]], "relaxed_in": "r²SCAN", "starting_structure": "an ordered model of a disordered alloy, made by putting other elements into a structure from the Materials Project or the Crystallography Open Database and relaxing it with the learned potential PET-OMat"}, "ground_state": {"method": "r²SCAN", "program": "our DFT code", "energy_above_hull_meV_per_atom": 30, "magnetic_order": "none"}, "notes_on_the_results": {"notes": ["Aligned by the mean electrostatic potential, HSE06's valence-band top lies 0.55 eV below r²SCAN's, and its conduction-band bottom 0.28 eV above r²SCAN's, whose gap is 1.87 eV with the supercell's settings. Unless it is said below, a deep level stays put while those edges move, so its depth changes by that edge's shift.", "The formation energies and levels are from single points in our DFT code with r²SCAN, at the same k-point, on the structures that VASP relaxed: the perfect cell's and the defect's at a charge of −1, and also as the trapped hole distorts it. The elements' energies are our DFT code's too, as the chemical potentials are. The structures, the spins, the orbitals that decide which states count and the relaxation that follows a capture are VASP's. So are r²SCAN's own gap and band edges above.", "At the level (0/−1) the hole is localised on a single N (one with 3 Ga and 1 Mg neighbours), though it is at the point of spreading. Its energy is taken from the orbital that it empties, in the distorted cell with that orbital filled, since r²SCAN would spread it out, and moves with the valence-band top from r²SCAN to HSE06. In our tests holes that spread this far over their neighbours came out 0.2 to 0.3 eV too deep in a cell of the usual size. It isn't known whether the defect can turn positive, since no starting structure put a second hole into the first one's distortion.", "At a charge of −1, it has 4 N at 2.03 to 2.06 Å, where Ga had 4 N at 1.95 to 1.97 Å. At a charge of 0 the defect has the localised hole. 54% of its orbital is on one N. The N's 3 bonds to Ga, of 1.94 Å, lengthen by between 0.04 and 0.07 Å, and its bond to Mg, of 2.06 Å, lengthens by 0.26 Å.", "By these energies the crystal can't form from N₂ at 1000 K and 1 bar (−1.03 eV for N), so, of the growths that its competing phases allow, the one that needs the least of that gas is taken, whether or not it is the best. These energies put the crystal 30 meV per atom above its competing phases of other formulas, which is within the functional's error, so it is taken as level with them, which narrows the chemical potentials' range or fixes them.", "The following capture's numbers are only for information, and aren't settled, since the carrier is loosely trapped, and in GaN such a one's emission came out 0.8 eV too low. At a charge of 0 the defect can capture an electron from the conduction-band bottom, which frees 2.48 eV. The atoms then move, by 1.8 amu^½ Å in mass-weighted distance, and give 0.79 eV to phonons, so the emission peaks at 1.69 eV. Of that relaxation, 0.16 eV is the correction for the cell's size, mostly for the ions' polarisation beyond it. The motion and its forces are only those within the cell. By the forces that set off that motion, the phonons' mean energy is 53 meV, and so the Huang–Rhys factor is 15. That makes the band 0.48 eV wide at half its height in the cold, and 0.55 eV at 300 K. The two states' parabolas cross 0.91 eV up, which is the classical barrier to capture without light. Any error in HSE06's gap passes into these energies.", "With the Fermi level less than 0.73 eV below the conduction-band bottom its energy is below zero, so it would form until it had pushed the Fermi level back.", "At a charge of 0 the hole is no deeper than so loose a carrier can come out too deep, so it may not be localised at all. Only the nearest neighbours are listed, so longer bonds may be left out. HSE06 often makes so wide a gap too narrow, by a few tenths of an eV or, in the widest, by over 2 eV, so levels may lie further from one edge or both than is given, and one just inside the true gap may be missed. The edges' error also passes into the formation energies of charged states, and of those with a shallow or localised carrier."]}, "run_times": {"this_property": ["Our DFT code, r²SCAN single point, 4 runs: from 10 s (16 atoms, 45 k-points) to 41 s (64 atoms, 1 k-point, charged cell) on 4 vCPUs, summing to 2.1 min.", "Our DFT code, HSE06 single point (16 atoms, 45 k-points): 62 s on 16 vCPUs (AMD EPYC).", "Our DFT code, r²SCAN single point with band energies, 2 runs (16 atoms, 100 k-points): 15 s (bands at 4 k-points) and 49 s (bands at 14 k-points) on 4 vCPUs.", "Our DFT code, r²SCAN DFPT Γ-point phonons, permittivity and Born charges with their ground state (16 atoms, 96 k-points, 336-point k-mesh for the density and further k-points of its own for the field's response): 2.1 min on 16 vCPUs (AMD EPYC).", "pydefect, finite-size charge corrections, 14 runs: 2 to 3 s each on 4 vCPUs, summing to 29 s.", "Its runs, timed or not, include those on the perfect crystal, and any on an element, but not those behind its hull of competing phases."]}}